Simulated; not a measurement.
{"subject": "Diffusion of one Al adatom at a close-packed step of Au(100)", "series": ["Adatoms at a close-packed step of Au(100), in which the adatom changes", "Al adatoms at a close-packed step of metals' fcc (100) faces, in which the substrate's metal changes"], "substrate": "The cell has Au₈₀ and one adatom, in 11.60 × 13.29 Å at 84°, and is 24.1 Å high. It was cut from the fcc crystal (a = 4.101 Å in r²SCAN+rVV10), with close-packed rows along x, and its lowest 40 atoms are held. The slab is the vicinal (9 1 1) face, whose straight steps have no kinks and lie only four or five rows apart. The clean slab was relaxed in each semilocal method, also from one random shake, which found nothing lower by over 0.02 eV. No other reconstruction was tried, whatever the real face does.", "method": {"r²SCAN+rVV10": "Plane-wave PAW in the DFT code, with a cutoff of 450 eV (the middle of a smooth one), 3 × 3 k-points centred on Γ, Gaussian smearing of 0.15 eV extrapolated to zero, and a dipole correction. Sites and saddles were run without spin, unless a test of each found a lower magnetic state. Each site and saddle is converged to 0.03 eV/Å on DFT's own forces, and each saddle's DFT curvature along its path is negative or nearly zero, unless a doubt says otherwise. Forces had an SCF tolerance of 1e-6 eV an atom, which is looser than the default. Each energy had the default, and the program's search for lower electronic states.", "PBEsol": "Converged in the same way at its own lattice constant (-0.4%), with a cutoff of 420 eV. Its points began at r²SCAN+rVV10's, and it had no search of its own for other sites or paths.", "RPBE": "Converged in the same way at its own lattice constant (+2.4%), with a cutoff of 420 eV. r²SCAN+rVV10's points didn't give its barriers, so it had a search of its own, from those paths.", "search": "The learned potential PET-MAD-S v1.6.0, corrected to this case's 34 r²SCAN+rVV10 points, proposed the structures. From 19 unlike places it found 5 sites and traced 5 paths between sites, and 2 exchanges with one surface atom, of which DFT followed the lowest if it came within about 0.6 eV of the hops. Every energy here is DFT's, but which sites a saddle joins, and the stability of each point in other directions, rest on that corrected potential.", "left_out": "The energies have no zero-point or thermal part, and no spin–orbit coupling. The cell is neutral, and the surface has no defects but those named."}, "known_errors": ["Against 5 measured barriers along steps, r²SCAN+rVV10's median error is 35% (0.27 eV), and against 10 measured Ehrlich–Schwoebel barriers it is 0.15 eV (120% of their mean size), with 0.68 eV the worst. PBEsol's are 39% and 136%, and RPBE's 30% and 98%. Always guessing the median measured value would err by 18% and 0.05 eV (44%), so both miss our marks. It was noticed afterwards that one measured descent probably counts from a trap at the step's brink. Counted so, r²SCAN+rVV10's median error falls to 0.10 eV (85%), which still misses. Real steps have kinks, at which descent can be easier. On flat faces, mostly of metals, r²SCAN+rVV10's barriers have a median error of 26% against 87 measurements, which misses our mark of 20%.", "Against 26 measured adsorption energies of metal atoms, nearly all on metals, r²SCAN+rVV10's median error is 26% (0.53 eV; always guessing the measured median gives 15%), and it binds too strongly in 21. That misses our mark of 10%.", "A harder search from other starts, begun on another potential, was made for 7 random cases of this sort (1 slower one had not ended, and may do worse). It changed none of 27 barriers by over 0.03 eV, and 1 more had a value in only one of the searches. Rearranged structures are only met by chance, and it met one over 0.1 eV below the usual search's lowest in none of those cases.", "In 4 random cases at steps, one more layer with a finer k-mesh and more vacuum changed barriers by a mean of 0.02 eV (4% of their mean size) and at most 0.05 eV, and adsorption energies by a mean of 0.01 eV (1% or less of their mean size) and at most 0.01 eV. It changed one case's Ehrlich–Schwoebel barriers by more, from +0.09 to -0.06 eV by a hop, and from -0.07 to -0.16 by exchange. Wider terraces weren't tried. "], "meanings": "An adsorption energy is from the clean slab and the free atom, and is negative where the atom binds. The terrace's hop runs along the step, between the first and second rows behind the edge's own. A barrier for descending counts from the lowest site at the brink, or from the terrace's if the brink has none. An Ehrlich–Schwoebel barrier is the descent's saddle less that of the terrace's hop. In an exchange the adatom takes the place of an atom of the edge, and pushes it out to the step's foot. Exchange on the terrace and along the foot isn't covered, though on some (100) faces it is the terrace's easier move. Here the descents count from the brink in r²SCAN+rVV10 and PBEsol, but from the terrace in RPBE, so those barriers aren't like for like.", "doubts": ["Some of these results are doubtful; see the notes after them."], "energies_eV": {"barrier for hopping on the terrace": {"RPBE": 0.905}, "barrier for hopping along the step's foot": {"r²SCAN+rVV10": 0.656, "PBEsol": 0.679, "RPBE": 0.601}, "barrier for descending by a hop": {"r²SCAN+rVV10": 1.039, "PBEsol": 1.068, "RPBE": 0.972}, "Ehrlich–Schwoebel barrier, by a hop": {"r²SCAN+rVV10": 0.105, "PBEsol": 0.119, "RPBE": 0.067}, "barrier for descending by exchange": {"r²SCAN+rVV10": 0.41, "PBEsol": 0.364}, "Ehrlich–Schwoebel barrier, by exchange": {"r²SCAN+rVV10": -0.524, "PBEsol": -0.585}, "energy at the step's foot, from the terrace": {"r²SCAN+rVV10": -0.079, "PBEsol": -0.092, "RPBE": -0.038}, "adsorption energy at the step's foot": {"r²SCAN+rVV10": -4.595, "PBEsol": -4.728, "RPBE": -3.826}}, "not_found": ["The barrier for descending by exchange isn't given in RPBE, as its search lost the site at the brink, and its route's top is only a move on the terrace."], "agreement_between_methods": ["The barrier for hopping along the step's foot spans 0.078 eV among these 3 methods, or 12% of their mean size.", "The adsorption energy at the step's foot spans 0.902 eV among these 3 methods, or 21% of their mean size.", "Of descent by a hop and descent by exchange, descent by exchange is lower in r²SCAN+rVV10 and PBEsol.", "They agree on the sign of each energy that more than one of them gives."], "rates_per_second": {"about": "At 25, 100, 250 and 400 °C, for crossing one copy of that saddle from the site that its barrier counts from, by transition-state theory with no tunnelling or recrossing. Every method takes r²SCAN+rVV10's prefactors, which treat the adatom alone, on a held slab, as a quantum harmonic oscillator. The prefactors haven't been checked against measurements, and an error of 0.1 eV in a barrier changes a rate 49-fold at 25 °C and 5.6-fold at 400 °C.", "hopping on the terrace": {"prefactor": "8.5e12, 8.3e12, 8.1e12, 8.0e12 (from vibrations of 6.1, 8.1 and 8.7 THz at the site, and 7.1 and 7.6 THz across the saddle)", "r²SCAN+rVV10": "2.0e-4, 4.3e-1, 2.7e3, 3.5e5", "PBEsol": "7.5e-5, 2.0e-1, 1.5e3, 2.2e5", "RPBE": "4.3e-3, 5.0e0, 1.6e4, 1.3e6", "fastest_over_slowest": "57, 25, 10, 6"}, "hopping along the step's foot": {"prefactor": "7.5e12, 7.3e12, 7.2e12, 7.2e12 (from vibrations of 6.4, 7.5 and 7.6 THz at the site, and 6.6 and 7.7 THz across the saddle)", "r²SCAN+rVV10": "6.1e1, 1.0e4, 3.5e6, 8.8e7", "PBEsol": "2.5e1, 5.0e3, 2.1e6, 5.9e7", "RPBE": "5.2e2, 5.6e4, 1.2e7, 2.3e8", "fastest_over_slowest": "21, 11, 5.6, 3.8"}, "descending by a hop": {"prefactor": "8.5e12, 8.2e12, 8.0e12, 8.0e12 (from vibrations of 5.9, 8.4 and 8.6 THz at the site, and 7.1 and 7.7 THz across the saddle)", "r²SCAN+rVV10": "2.3e-5, 7.6e-2, 7.9e2, 1.3e5", "PBEsol": "7.5e-6, 3.1e-2, 4.1e2, 8.0e4", "RPBE": "3.1e-4, 6.1e-1, 3.5e3, 4.2e5", "fastest_over_slowest": "42, 20, 8.4, 5.2"}, "descending by exchange": {"prefactor": "8.5e12, 8.3e12, 8.1e12, 8.0e12 (assumed to be that for hopping on the terrace, so these rates may be tenfold off or more)", "r²SCAN+rVV10": "1.0e6, 2.4e7, 9.1e8, 6.9e9", "PBEsol": "6.0e6, 1.0e8, 2.5e9, 1.5e10", "fastest_over_slowest": "6, 4.2, 2.8, 2.2"}}, "sites_and_saddles_in_r²SCAN+rVV10": {"terrace site": {"nearest_neighbours_A": "2 Au at 2.46, 2 Au at 2.47", "distance_beyond_the_edge's_row_A": -4.26, "height_over_the_edge's_row_A": 1.31, "most_displaced_atom_of_the_slab": "Au, by 0.23 Å", "adatom's_Bader_charge_e": 1.69, "adatom's_Hirshfeld_moment_muB": 0.0, "change_in_the_work_function_eV": -0.15, "atoms_around_the_adatom_A": "Al 0.00 0.00 0.00; Au -1.60 -1.37 -1.27; Au 1.62 1.66 -0.84; Au 1.61 -1.37 -1.27; Au -1.61 1.66 -0.84; Au 0.00 0.47 -3.13"}, "saddle on the terrace": {"nearest_neighbours_A": "1 Au at 2.41, 1 Au at 2.42", "distance_beyond_the_edge's_row_A": -4.26, "height_over_the_edge's_row_A": 1.97, "most_displaced_atom_of_the_slab": "Au, by 0.22 Å", "adatom's_Bader_charge_e": 1.19, "adatom's_Hirshfeld_moment_muB": 0.0, "change_in_the_work_function_eV": -0.23, "adatom's_rough_share_of_the_motion_along_the_path": 0.94, "atoms_around_the_adatom_A": "Al 0.00 0.00 0.00; Au -0.01 -1.36 -1.99; Au 0.01 1.87 -1.53; Au -2.88 -1.14 -2.01; Au 2.89 1.66 -1.60; Au -2.88 1.69 -1.60; Au 2.89 -1.16 -2.01; Au -1.41 0.58 -3.80; Au 1.42 0.58 -3.80"}, "site at the brink": {"energy_over_the_terrace_site_eV": 0.05, "nearest_neighbours_A": "1 Au at 2.44, 1 Au at 2.45, 2 Au at 2.48", "distance_beyond_the_edge's_row_A": -1.48, "height_over_the_edge's_row_A": 1.21, "most_displaced_atom_of_the_slab": "Au, by 0.34 Å", "adatom's_Bader_charge_e": 1.71, "adatom's_Hirshfeld_moment_muB": 0.0, "change_in_the_work_function_eV": -0.16, "atoms_around_the_adatom_A": "Al 0.00 0.00 0.00; Au -1.64 -1.41 -1.13; Au 1.65 -1.40 -1.13; Au 1.54 1.73 -0.89; Au -1.53 1.75 -0.89; Au 0.01 0.63 -3.11; Au 0.01 -2.24 -3.43"}, "saddle of the descent by a hop": {"energy_over_the_terrace_site_eV": 1.089, "nearest_neighbours_A": "2 Au at 2.41", "distance_beyond_the_edge's_row_A": 0.54, "height_over_the_edge's_row_A": 1.79, "most_displaced_atom_of_the_slab": "Au, by 0.23 Å", "adatom's_Bader_charge_e": 1.17, "adatom's_Hirshfeld_moment_muB": 0.0, "change_in_the_work_function_eV": -0.25, "adatom's_rough_share_of_the_motion_along_the_path": 0.98, "atoms_around_the_adatom_A": "Al 0.00 0.00 0.00; Au 1.65 -0.25 -1.75; Au -1.65 -0.27 -1.74; Au 0.00 1.67 -3.25; Au 1.46 -3.07 -2.19; Au -1.45 -3.08 -2.19; Au 0.00 -1.23 -3.93"}, "saddle of the descent by exchange": {"energy_over_the_terrace_site_eV": 0.46, "nearest_neighbours_A": "1 Au at 2.45, 1 Au at 2.57, 1 Au at 2.60, 1 Au at 2.68, 1 Au at 2.71", "distance_beyond_the_edge's_row_A": -0.27, "height_over_the_edge's_row_A": 0.04, "most_displaced_atom_of_the_slab": "Au, by 2.16 Å, with its neighbours 1 Al at 2.45, 1 Au at 2.67, 1 Au at 2.74 Å", "adatom's_Bader_charge_e": 1.85, "adatom's_Hirshfeld_moment_muB": 0.0, "change_in_the_work_function_eV": -0.13, "adatom's_rough_share_of_the_motion_along_the_path": 0.25, "atoms_around_the_adatom_A": "Al 0.00 0.00 0.00; Au -0.42 2.35 0.56; Au -0.20 -2.54 -0.28; Au 1.24 -0.74 -2.17; Au 2.67 0.22 0.04; Au -1.59 -0.71 -2.07; Au 1.35 2.20 -1.53; Au -3.07 0.31 0.03; Au -1.87 2.22 -1.68; Au 2.69 -2.59 -0.32; Au -0.21 1.02 -3.86; Au -3.09 -2.55 -0.33"}, "site at the step's foot": {"energy_over_the_terrace_site_eV": -0.079, "nearest_neighbours_A": "2 Au at 2.51, 2 Au at 2.53, 1 Au at 2.68", "distance_beyond_the_edge's_row_A": 2.94, "height_over_the_edge's_row_A": -0.48, "most_displaced_atom_of_the_slab": "Au, by 0.30 Å", "adatom's_Bader_charge_e": 1.72, "adatom's_Hirshfeld_moment_muB": 0.0, "change_in_the_work_function_eV": -0.12, "atoms_around_the_adatom_A": "Al 0.00 0.00 0.00; Au 1.66 -1.06 -1.56; Au -1.67 -1.05 -1.55; Au -1.52 1.79 -0.95; Au 1.50 1.80 -0.96; Au 0.00 -2.68 0.04; Au 0.00 0.56 -3.37"}, "saddle along the step's foot": {"energy_over_the_terrace_site_eV": 0.577, "nearest_neighbours_A": "1 Au at 2.46, 1 Au at 2.56, 1 Au at 2.59, 1 Au at 2.67", "distance_beyond_the_edge's_row_A": 2.43, "height_over_the_edge's_row_A": 0.12, "most_displaced_atom_of_the_slab": "Au, by 0.48 Å", "adatom's_Bader_charge_e": 1.48, "adatom's_Hirshfeld_moment_muB": 0.0, "change_in_the_work_function_eV": -0.13, "adatom's_rough_share_of_the_motion_along_the_path": 0.78, "atoms_around_the_adatom_A": "Al 0.00 0.00 0.00; Au -0.16 -0.51 -2.40; Au -0.13 2.20 -1.32; Au 1.32 -2.20 -0.39; Au -1.55 -2.14 -0.42; Au 2.79 -0.38 -1.95; Au -3.10 -0.38 -1.97; Au 2.75 2.40 -1.61; Au -3.02 2.40 -1.61"}}, "clean_surface": {"work_function_eV": {"r²SCAN+rVV10": 5.13, "PBEsol": 5.18, "RPBE": 4.89}}, "free_atom": {"moment_muB": {"r²SCAN+rVV10": 1.0, "PBEsol": 1.0, "RPBE": 1.0}}, "notes_on_the_results": {"doubts": ["RPBE converged on a lower saddle than the one given, which the search's last paths don't include, so it may have missed a lower route.", "RPBE converged on a lower minimum than the one given, which the search's last paths don't include, so it may have missed a lower site."]}, "run_times": ["r²SCAN+rVV10 relaxation of a bulk metal in the DFT code (1 atoms): 8 s on 8 vCPUs (AMD EPYC).", "r²SCAN+rVV10 relaxation of a clean slab (80 atoms): 1,035 s on 16 vCPUs (AMD EPYC 9755).", "search for sites and paths on the learned potential PET-MAD-S v1.6.0 (81 atoms): 407 s on 8 vCPUs (AMD EPYC).", "r²SCAN+rVV10 single points that steer the search in the DFT code, 5 runs (81 atoms): 13 to 23 s each on one H100.", "search for sites and paths on the learned potential PET-MAD-S v1.6.0, corrected to the DFT points so far, 5 runs (81 atoms): 455 to 1,636 s each on 8 vCPUs (AMD EPYC, Intel Xeon).", "r²SCAN+rVV10 points that settle a minimum, and its search for lower states, in the DFT code, 3 runs (81 atoms): 46 to 55 s each on one H100.", "r²SCAN+rVV10 points that settle a saddle, and its search for lower states, in the DFT code, 4 runs (81 atoms): 45 to 59 s each on one H100.", "r²SCAN+rVV10 single point of a clean slab, with the search for lower states, in the DFT code (80 atoms): 721 s on 16 vCPUs (AMD EPYC).", "r²SCAN+rVV10 states of a free atom in the DFT code (1 atoms): 222 s on 8 vCPUs (AMD EPYC).", "r²SCAN+rVV10 single points for the adatom's vibrations in the DFT code, 6 runs (81 atoms): 25 to 29 s each on one H100.", "PBEsol relaxation of a bulk metal in the DFT code (1 atoms): 7 s on 8 vCPUs (AMD EPYC).", "PBEsol relaxation of a clean slab, 2 runs (80 atoms): 87 to 817 s each on 16 vCPUs (Intel Xeon 6975P-C, Intel Xeon Platinum 8488C).", "PBEsol single point of a clean slab, with the search for lower states, in the DFT code (80 atoms): 424 s on 16 vCPUs (Intel Xeon 6975P-C).", "PBEsol states of a free atom in the DFT code (1 atoms): 65 s on 8 vCPUs (AMD EPYC).", "PBEsol points that settle a minimum, and its search for lower states, in the DFT code, 3 runs (81 atoms): 38 to 44 s each on one H100.", "PBEsol points that settle a saddle, and its search for lower states, in the DFT code, 4 runs (81 atoms): 35 to 43 s each on one H100.", "RPBE relaxation of a bulk metal in the DFT code (1 atoms): 7 s on 8 vCPUs (AMD EPYC).", "RPBE relaxation of a clean slab, 2 runs (80 atoms): 122 to 603 s each on 16 vCPUs (AMD EPYC 9755).", "RPBE single point of a clean slab, with the search for lower states, in the DFT code (80 atoms): 672 s on 16 vCPUs (AMD EPYC 9755).", "RPBE states of a free atom in the DFT code (1 atoms): 41 s on 8 vCPUs (AMD EPYC).", "RPBE points that settle a minimum, and its search for lower states, in the DFT code, 4 runs (81 atoms): 36 to 75 s each on one H100.", "RPBE points that settle a saddle, and its search for lower states, in the DFT code, 5 runs (81 atoms): 35 to 69 s each on one H100.", "RPBE single points that steer the search in the DFT code, 3 runs (81 atoms): 9 to 26 s each on one H100."]}